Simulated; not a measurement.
{"formula": "Sc3Au5", "space_group": "P-62m", "property": "relaxed structure and formation energy", "method": {"name": "r²SCAN", "program": "our DFT code", "known_error": "On alloys and other crystals with few anions or none in our tests, it missed measured formation enthalpies by 0.05 eV per atom and volumes by 1.5% on average. Its competing phases and elements may have used any of our builds. Put on one zero, their energies agreed within 0.13 meV per atom in nine of ten, but about one magnetic run in fifty ended in another state."}, "notes": ["A learned potential took the relaxation's first steps, and DFT finished it. No distortion of lower symmetry was looked for, except any that an order of spins or orbitals brings, so the crystal may be unstable against one.", "The values with spin–orbit coupling rest on a further run, with no atom moved. All the others leave it out. In our tests on six compounds, our DFT code and VASP differed by 0.01 eV per atom on average in the coupling's effect on the formation energy.", "The hull is built from a list of measured and predicted phases of these elements, in the same method. Most of those were relaxed by a learned potential and then loosely by DFT, which in a few left the potential's cell as it was.", "In our tests the cohesive energies of 22 transition metals missed by 0.4 eV per atom on average, and a compound carries its elements' errors in proportion.", "The states at the Fermi level are averaged over about 0.1 eV.", "A label such as Au1 counts that element's sites, in the structure's order.", "The formation energy is relative to hcp Sc (ferromagnetic in r²SCAN, unlike the real metal; the moments lower that metal by about 40 meV per Sc atom) and fcc Au.", "Our list of phases has no other structure of this formula, so none was compared."], "values": {"formation_energy_eV_per_atom": -0.782, "energy_above_hull_meV_per_atom": 88, "cohesive_energy_eV_per_atom": 4.43, "band_gap_eV": 0.0, "states_at_fermi_level_per_eV_per_atom": 0.57, "unenhanced_sommerfeld_coefficient_mJ_per_K2_per_mol_of_atoms": 1.35, "density_g_per_cm3": 12.11, "volume_Å3_per_atom": 19.2, "magnetic_order": "none", "formation_energy_with_spin_orbit_eV_per_atom": -0.819, "band_gap_with_spin_orbit_eV": 0.0, "states_at_fermi_level_with_spin_orbit_per_eV_per_atom": 0.49, "dimensions_of_bonding": 3, "is_polar": false, "nearest_neighbours_Å": {"Sc–Au": 2.8, "Au–Au": 2.86}, "neighbours": {"Sc": "10 Au (4 at 2.80, 4 at 2.99 and 2 at 3.23 Å) and 2 Sc at 3.40 Å", "Au1": "6 Sc at 2.80 Å and 3 Au at 2.86 Å", "Au2": "6 Au (2 at 2.86, 2 at 2.87 and 2 at 3.40 Å) and 6 Sc (4 at 2.99 and 2 at 3.23 Å)"}, "lowest_mixture_of_other_formulas": [{"formula": "ScAu2", "space_group": "I4/mmm", "share_of_atoms": 0.75, "formation_energy_eV_per_atom": -0.874, "structure_is_from": "the Materials Project"}, {"formula": "ScAu", "space_group": "Cmcm", "share_of_atoms": 0.25, "formation_energy_eV_per_atom": -0.86, "structure_is_by_analogy": true}], "energy_above_that_mixture_meV_per_atom": 88}, "structure": {"cell": {"a": 7.219, "c": 3.403}, "sites": [["Sc", "3f", 0.3906, 0, 0], ["Au", "2d", "1/3", "2/3", 0.5], ["Au", "3g", 0.7704, 0, 0.5]], "relaxed_in": "r²SCAN", "before_relaxation": {"source": "a calculated one from the Alexandria database", "space_group": "P-62m", "cell": {"a": 7.295, "c": 3.418}, "sites": [["Sc", "3f", 0.3926, 0, 0], ["Au", "2d", "1/3", "2/3", 0.5], ["Au", "3g", 0.7696, 0, 0.5]]}}, "notes_on_the_results": {"notes": ["The ScAu in the mixture lies 5 meV per atom below a measured form, which is in space group Pm-3m (COD 1510291).", "No lower state came from starting with parallel or opposed spins."]}, "run_times": {"relaxation_and_ground_state": ["The learned potential PET-MAD, first guess at the structure, which DFT may not use (8 atoms): 12 s on 4 vCPUs (AMD EPYC).", "Our DFT code, r²SCAN single point, 9 runs: from 13 s (8 atoms, 360 k-points, light settings) to 51 s (16 atoms, 5×5×5 k-mesh, spin-polarised, light settings) on 4 vCPUs (Intel Xeon), summing to 4.0 min.", "Our DFT code, r²SCAN single point, 3 runs (16 atoms, 180 k-points, spin-polarised, light settings): 30 to 47 s each on 16 vCPUs (Intel Xeon), summing to 1.9 min.", "Our DFT code, r²SCAN relaxation (8 atoms, 275 k-points, 5 steps): 25 s on 4 vCPUs (Intel Xeon).", "Our DFT code, r²SCAN relaxation (8 atoms, 735 k-points, 6 steps): 22 s on 16 vCPUs (Intel Xeon).", "Our DFT code, r²SCAN single point with band energies (8 atoms, 432 k-points, bands at 140 k-points): 53 s on 4 vCPUs (Intel Xeon).", "Our DFT code, r²SCAN single point with density of states (8 atoms, 144 k-points, 1,152-point k-mesh for the density of states): 29 s on 4 vCPUs (Intel Xeon).", "Our DFT code, r²SCAN+SOC single point with density of states (8 atoms, 144 k-points, 1,152-point k-mesh for the density of states): 27 s on 16 vCPUs (Intel Xeon).", "Together these used 67 vCPU-minutes."]}}